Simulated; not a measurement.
{"molecule": "dmbd", "what": "How 2,3-dimethyl-1,3-butadiene ionises, takes up an electron and breaks into ions, in the gas", "formula": "C6H10", "smiles": "C=C(C)C(=C)C", "about": "Each species is calculated as one molecule in vacuum, in its lowest form found. Molecules are chosen to fill series, and some have never been made.", "method": {"program": "PySCF 2.15.1, with density fitting. Our own code converges most of its orbitals, by direct minimisation, moves the atoms, and does some of its sums in a faster order.", "structures": "Relaxed in ωB97X-D3(BJ) and def2-TZVP (def2-SVP on C and H past 12 atoms), with core potentials beyond Kr, and with diffuse s and p functions for an anion. Differences of its forces gave the harmonic vibrations. Hirshfeld's charges and spins rest on spherical, spin-restricted Hartree–Fock atoms in their ground configurations, with fractional fillings.", "search": "A neutral's shapes, conformers and spins were searched with the learned potential OrbMol-v2, and then with DFT. Each ion was relaxed in its likely spins, first in def2-SVP, from the neutral's structure, from forms that the potential proposed and, with up to 8 atoms, from stretched and bent ones. It's the lowest form that any start reached, even if its bonds changed. Other isomers weren't searched for, and may lie lower.", "energies": "Differences of single points on those structures, with all electrons and scalar relativity (X2C), in x2c-TZVPPall with diffuse s, p and d functions (on H, x2c-TZVPall with a diffuse s). Each electronic state is the lowest found in ωB97X-D3(BJ), and the other methods start from it. Open shells are unrestricted, and so is a singlet where that was found to lower it. The main method is ωB97M-V, whose VV10 term is added after convergence, and B2GP-PLYP is a double hybrid. Each species has the spin that is lowest in ωB97M-V, unless all three other functionals put another lower. PBE0, and r²SCAN more so, tend to spread a hole or an extra electron too widely, which makes such ions too stable. An anion counts only if it holds its electron, in ωB97M-V and at its own structure, since the energy of one that doesn't depends on the basis.", "CCSD(T)": "On BHandHLYP's determinant of the same state, in x2c-QZVPPall with diffuse s to f functions (on H, x2c-TZVPPall with diffuse s and p). The empty orbitals are cut to the natural ones with fillings over about 10⁻⁴, and MP2 adds the rest. The valence is correlated, with the outer core of groups 1 to 12 and the filled d shell of groups 13 and 14. It isn't extrapolated to a complete basis.", "shared_terms": "Every method's value includes the same spin–orbit shift, from two-component X2C with Boettger's screening, in a split-valence basis, with 30% exact and 70% non-collinear Slater exchange, whose spin part is scaled where a transition metal's spin would otherwise change. In tests that scaling itself lowered a state by up to 0.14 eV (2% of an ionisation energy), and which states had it isn't recorded. The shift can also miss much of a degenerate level's lowering, which matters most in small radicals of heavy metals. Adiabatic values and thresholds are for 0 K, with the same unscaled zero-point energies. Vertical ones have none. An affinity is positive where the anion lies below the neutral.", "neutrals_whose_search_was_refined_in_PBE0-D3(BJ)_in_dft": ["dmbd", "CH3"]}, "checks_against_measurements": ["On 58 measured vertical ionisation energies of main-group molecules (all closed-shell, and mostly halides, hydrides and organics), ωB97M-V is off by a mean of 0.14 eV (1.3%), which passes the limit of 3% that was set beforehand, as do its trends. Its mean signed error is -0.7%, and its largest is 0.64 eV. Its differences between related molecules are 8% off, and 123 of the 123 that are clearly not zero have the right sign. The other methods' mean errors are PBE0-D3(BJ) 2.6% on 58, r²SCAN-D4 3.9% on 58, B2GP-PLYP-D3(BJ) 1.5% on 58, CCSD(T) 0.8% on 57.", "On 34 measured adiabatic ionisation energies of main-group molecules (mostly small hydrides, halides and alkyls, and none of Ga, In, Sn or Zn), ωB97M-V is off by a mean of 0.16 eV (1.6%), which passes the limit of 3% that was set beforehand, as do its trends. Its mean signed error is -1.5%, and its largest is 0.49 eV. Its differences between related molecules are 6% off, and 62 of the 63 that are clearly not zero have the right sign. The other methods' mean errors are PBE0-D3(BJ) 2.0% on 52, r²SCAN-D4 2.6% on 52, B2GP-PLYP-D3(BJ) 1.4% on 52, CCSD(T) 0.7% on 52. Cases that ωB97M-V was probably fitted to don't count for it.", "On 16 measured thresholds of dissociative ionisation (of halomethanes, three hydrides and three carbonyls), ωB97M-V is off by a mean of 0.25 eV (2.1%), which passes the limit of 3% that was set beforehand, as do its trends. Its mean signed error is -2.1%, and its largest is 0.86 eV. Its differences between related molecules are 8% off, and 20 of the 21 that are clearly not zero have the right sign. The other methods' mean errors are PBE0-D3(BJ) 0.8% on 16, r²SCAN-D4 2.1% on 16, B2GP-PLYP-D3(BJ) 4.0% on 16, CCSD(T) 1.0% on 14.", "Vertical affinities and the other thresholds have no check of their own."], "check_of_the_search": "120 of these molecules, of up to 25 atoms, were drawn at random and calculated again from other starts, with twice the search. Of 63 main-group ones, 59 kept their ionisation energies and adiabatic affinity within 0.05 eV (about 0.5% of an ionisation energy), and in 1 a value changed by over 0.2 eV or only one search found the ion. Of 57 with a transition metal, 54 kept their ionisation energies and adiabatic affinity within 0.05 eV (about 0.5% of an ionisation energy), and in none a value changed by over 0.2 eV or only one search found the ion.", "check_in_a_second_code": "Psi4 1.11 repeated ωB97M-V's single points for 56 small molecules drawn at random, from its own first guess and with no search for the electronic state. Of 99 adiabatic ionisation energies and affinities, 88 agree within 0.02 eV (about 0.2% of an ionisation energy, or 1% of an affinity), and 9 differ by over 0.1 eV. In 8 of those Psi4's total energies are the higher, as they would be if it stopped in a higher state. The median difference is 0.3 meV. ", "ionisation": {"vertical_ionisation_energy": {"eV": {"ωB97M-V": 8.65, "PBE0-D3(BJ)": 8.52, "r²SCAN-D4": 8.44, "B2GP-PLYP-D3(BJ)": 8.7, "CCSD(T)": 8.93}, "agreement": "They agree on its sign, and span 0.49 eV (6% of ωB97M-V's).", "of_which_eV": {"spin–orbit": 0.0}}, "adiabatic_ionisation_energy": {"eV": {"ωB97M-V": 8.38, "PBE0-D3(BJ)": 8.25, "r²SCAN-D4": 8.16, "B2GP-PLYP-D3(BJ)": 8.44, "CCSD(T)": 8.65}, "agreement": "They agree on its sign, and span 0.49 eV (6% of ωB97M-V's).", "of_which_eV": {"zero-point": -0.05, "spin–orbit": 0.0}}, "the_ion's_relaxation_from_the_neutral's_structure_in_ωB97M-V_eV": -0.22, "the_orbital_that_is_emptied_in_ωB97M-V": {"percent_on": {"C 2p": 96}, "rms_radius_Å": 2.0, "without_that_electron_it_is_a": "doublet"}}, "attachment": {"notes": ["At the neutral's structure, dmbd⁻ isn't bound in these calculations, so no vertical affinity is given.", "No form of dmbd⁻ was found that holds its electron and lies less than 1 eV above dmbd, in ωB97X-D3(BJ) and without zero-point energy."]}, "breaking": {"a_threshold_is": "The least energy that an electron has to bring, for two parts at rest in their lowest forms. An ion can appear later than that, since no barrier or rate of breaking is calculated, and attachment happens only at the molecule's resonances, which aren't calculated either. A negative threshold means that the step gives out energy. To break a bond into neutrals or an ion pair, an electron usually has to excite the molecule first, which can take several eV more than the energy given. Only the breaks that are listed were calculated, and another, such as one within a ligand or the loss of H2 or HX, may need less.", "breaks": [{"parts": [{"species": "CH3C(CH2)CCH2", "spins": {"CH3C(CH2)CCH2": "doublet", "CH3C(CH2)CCH2⁺": "singlet", "CH3C(CH2)CCH2⁻": "singlet"}, "in_ωB97M-V_eV": {"adiabatic ionisation energy": 7.2, "adiabatic electron affinity": 0.77}}, {"species": "CH3", "name": "methyl radical", "spins": {"CH3": "doublet", "CH3⁺": "singlet", "CH3⁻": "singlet"}, "in_ωB97M-V_eV": {"adiabatic ionisation energy": 9.74, "adiabatic electron affinity": 0.05}}], "thresholds": [{"bond dissociation energy at 0 K": "dmbd → CH3C(CH2)CCH2 + CH3", "eV": {"ωB97M-V": 3.83, "PBE0-D3(BJ)": 3.71, "r²SCAN-D4": 3.42, "B2GP-PLYP-D3(BJ)": 3.81, "CCSD(T)": 3.92}, "agreement": "They agree on its sign, and span 0.50 eV (13% of ωB97M-V's).", "of_which_eV": {"zero-point": -0.39, "spin–orbit": 0.0}}, {"dissociative ionisation": "e⁻ + dmbd → CH3C(CH2)CCH2⁺ + CH3 + 2 e⁻", "eV": {"ωB97M-V": 11.03, "PBE0-D3(BJ)": 11.06, "r²SCAN-D4": 10.84, "B2GP-PLYP-D3(BJ)": 10.99, "CCSD(T)": 11.23}, "agreement": "They agree on its sign, and span 0.39 eV (4% of ωB97M-V's).", "of_which_eV": {"zero-point": -0.35, "spin–orbit": 0.0}, "dissociation_energy_of_dmbd⁺_into_these_in_ωB97M-V_eV": 2.66}, {"dissociative ionisation": "e⁻ + dmbd → CH3C(CH2)CCH2 + CH3⁺ + 2 e⁻", "eV": {"ωB97M-V": 13.57, "PBE0-D3(BJ)": 13.7, "r²SCAN-D4": 13.57, "B2GP-PLYP-D3(BJ)": 13.58, "CCSD(T)": 13.73}, "agreement": "They agree on its sign, and span 0.16 eV (1% of ωB97M-V's).", "of_which_eV": {"zero-point": -0.34, "spin–orbit": 0.0}, "dissociation_energy_of_dmbd⁺_into_these_in_ωB97M-V_eV": 5.19}, {"dissociative attachment": "e⁻ + dmbd → CH3C(CH2)CCH2⁻ + CH3", "eV": {"ωB97M-V": 3.06, "PBE0-D3(BJ)": 3.1, "r²SCAN-D4": 2.85, "B2GP-PLYP-D3(BJ)": 3.04, "CCSD(T)": 3.1}, "agreement": "They agree on its sign, and span 0.25 eV (8% of ωB97M-V's).", "of_which_eV": {"zero-point": -0.4, "spin–orbit": 0.0}}, {"dissociative attachment": "e⁻ + dmbd → CH3C(CH2)CCH2 + CH3⁻", "eV": {"ωB97M-V": 3.78, "PBE0-D3(BJ)": 3.78, "r²SCAN-D4": 3.55, "B2GP-PLYP-D3(BJ)": 3.86, "CCSD(T)": 3.87}, "agreement": "They agree on its sign, and span 0.32 eV (8% of ωB97M-V's).", "of_which_eV": {"zero-point": -0.42, "spin–orbit": 0.0}}, {"ion pair": "e⁻ + dmbd → CH3C(CH2)CCH2⁺ + CH3⁻ + e⁻", "eV": {"ωB97M-V": 10.98, "PBE0-D3(BJ)": 11.13, "r²SCAN-D4": 10.97, "B2GP-PLYP-D3(BJ)": 11.04, "CCSD(T)": 11.18}, "agreement": "They agree on its sign, and span 0.21 eV (2% of ωB97M-V's).", "of_which_eV": {"zero-point": -0.38, "spin–orbit": 0.0}}]}, {"parts": [{"species": "CH3C(CH2)C(CH2)2", "spins": {"CH3C(CH2)C(CH2)2": "doublet", "CH3C(CH2)C(CH2)2⁺": "singlet", "CH3C(CH2)C(CH2)2⁻": "singlet"}, "in_ωB97M-V_eV": {"adiabatic ionisation energy": 7.73, "adiabatic electron affinity": 0.65}}, {"species": "H", "name": "hydrogen atom", "spins": {"H": "doublet", "H⁺": "singlet", "H⁻": "singlet"}, "in_ωB97M-V_eV": {"adiabatic ionisation energy": 13.45, "adiabatic electron affinity": 0.76}}], "thresholds": [{"bond dissociation energy at 0 K": "dmbd → CH3C(CH2)C(CH2)2 + H", "eV": {"ωB97M-V": 3.83, "PBE0-D3(BJ)": 3.68, "r²SCAN-D4": 3.6, "B2GP-PLYP-D3(BJ)": 3.8, "CCSD(T)": 3.86}, "agreement": "They agree on its sign, and span 0.26 eV (7% of ωB97M-V's).", "of_which_eV": {"zero-point": -0.4, "spin–orbit": 0.0}}, {"dissociative ionisation": "e⁻ + dmbd → CH3C(CH2)C(CH2)2⁺ + H + 2 e⁻", "eV": {"ωB97M-V": 11.56, "PBE0-D3(BJ)": 11.53, "r²SCAN-D4": 11.55, "B2GP-PLYP-D3(BJ)": 11.45, "CCSD(T)": 11.63}, "agreement": "They agree on its sign, and span 0.18 eV (2% of ωB97M-V's).", "of_which_eV": {"zero-point": -0.34, "spin–orbit": 0.0}, "dissociation_energy_of_dmbd⁺_into_these_in_ωB97M-V_eV": 3.18}, {"dissociative ionisation": "e⁻ + dmbd → CH3C(CH2)C(CH2)2 + H⁺ + 2 e⁻", "eV": {"ωB97M-V": 17.28, "PBE0-D3(BJ)": 17.32, "r²SCAN-D4": 17.2, "B2GP-PLYP-D3(BJ)": 17.38, "CCSD(T)": 17.46}, "agreement": "They agree on its sign, and span 0.26 eV (2% of ωB97M-V's).", "of_which_eV": {"zero-point": -0.4, "spin–orbit": 0.0}, "dissociation_energy_of_dmbd⁺_into_these_in_ωB97M-V_eV": 8.9}, {"dissociative attachment": "e⁻ + dmbd → CH3C(CH2)C(CH2)2⁻ + H", "eV": {"ωB97M-V": 3.18, "PBE0-D3(BJ)": 3.12, "r²SCAN-D4": 3.07, "B2GP-PLYP-D3(BJ)": 3.15, "CCSD(T)": 3.21}, "agreement": "They agree on its sign, and span 0.14 eV (4% of ωB97M-V's).", "of_which_eV": {"zero-point": -0.47, "spin–orbit": 0.0}}, {"dissociative attachment": "e⁻ + dmbd → CH3C(CH2)C(CH2)2 + H⁻", "eV": {"ωB97M-V": 3.06, "PBE0-D3(BJ)": 3.1, "r²SCAN-D4": 2.92, "B2GP-PLYP-D3(BJ)": 3.29, "CCSD(T)": 3.14}, "agreement": "They agree on its sign, and span 0.37 eV (12% of ωB97M-V's).", "of_which_eV": {"zero-point": -0.4, "spin–orbit": 0.0}}, {"ion pair": "e⁻ + dmbd → CH3C(CH2)C(CH2)2⁺ + H⁻ + e⁻", "eV": {"ωB97M-V": 10.79, "PBE0-D3(BJ)": 10.94, "r²SCAN-D4": 10.87, "B2GP-PLYP-D3(BJ)": 10.94, "CCSD(T)": 10.91}, "agreement": "They agree on its sign, and span 0.15 eV (1% of ωB97M-V's).", "of_which_eV": {"zero-point": -0.34, "spin–orbit": 0.0}}]}, {"parts": [{"species": "CH3CCH2", "spins": {"CH3CCH2": "doublet", "CH3CCH2⁺": "singlet", "CH3CCH2⁻": "singlet"}, "in_ωB97M-V_eV": {"adiabatic ionisation energy": 7.34, "adiabatic electron affinity": 0.65}}], "thresholds": [{"bond dissociation energy at 0 K": "dmbd → CH3CCH2 + CH3CCH2", "eV": {"ωB97M-V": 4.61, "PBE0-D3(BJ)": 4.47, "r²SCAN-D4": 4.22, "B2GP-PLYP-D3(BJ)": 4.59, "CCSD(T)": 4.67}, "agreement": "They agree on its sign, and span 0.45 eV (10% of ωB97M-V's).", "of_which_eV": {"zero-point": -0.3, "spin–orbit": 0.0}}, {"dissociative ionisation": "e⁻ + dmbd → CH3CCH2⁺ + CH3CCH2 + 2 e⁻", "eV": {"ωB97M-V": 11.95, "PBE0-D3(BJ)": 11.99, "r²SCAN-D4": 11.76, "B2GP-PLYP-D3(BJ)": 12.06, "CCSD(T)": 12.23}, "agreement": "They agree on its sign, and span 0.47 eV (4% of ωB97M-V's).", "of_which_eV": {"zero-point": -0.35, "spin–orbit": 0.0}, "dissociation_energy_of_dmbd⁺_into_these_in_ωB97M-V_eV": 3.58}, {"dissociative attachment": "e⁻ + dmbd → CH3CCH2⁻ + CH3CCH2", "eV": {"ωB97M-V": 3.97, "PBE0-D3(BJ)": 4.01, "r²SCAN-D4": 3.8, "B2GP-PLYP-D3(BJ)": 4.02, "CCSD(T)": 4.01}, "agreement": "They agree on its sign, and span 0.22 eV (6% of ωB97M-V's).", "of_which_eV": {"zero-point": -0.33, "spin–orbit": 0.0}}, {"ion pair": "e⁻ + dmbd → CH3CCH2⁺ + CH3CCH2⁻ + e⁻", "eV": {"ωB97M-V": 11.31, "PBE0-D3(BJ)": 11.53, "r²SCAN-D4": 11.34, "B2GP-PLYP-D3(BJ)": 11.49, "CCSD(T)": 11.57}, "agreement": "They agree on its sign, and span 0.26 eV (2% of ωB97M-V's).", "of_which_eV": {"zero-point": -0.39, "spin–orbit": 0.0}}]}, {"parts": [{"species": "CH3C(CH2)C(CH)CH3", "spins": {"CH3C(CH2)C(CH)CH3": "doublet", "CH3C(CH2)C(CH)CH3⁺": "singlet", "CH3C(CH2)C(CH)CH3⁻": "singlet"}, "in_ωB97M-V_eV": {"adiabatic ionisation energy, to CH3C(CH2)C(CH)CH3⁺ (rearranged)": 6.06, "adiabatic electron affinity": 1.1}, "notes": ["CH3C(CH2)C(CH)CH3⁺ has 1 stretched or broken C–H bond (2.29 Å), 1 new C–C contact at a bonding distance (1.56 Å) and 1 new C–H contact at a bonding distance (1.11 Å).", "In the search's def2-SVP, the lowest form with the neutral's bonds is a singlet 1.7 eV higher, which may not be a minimum."]}, {"species": "H", "name": "hydrogen atom", "spins": {"H": "doublet", "H⁺": "singlet", "H⁻": "singlet"}, "in_ωB97M-V_eV": {"adiabatic ionisation energy": 13.45, "adiabatic electron affinity": 0.76}}], "thresholds": [{"bond dissociation energy at 0 K": "dmbd → CH3C(CH2)C(CH)CH3 + H", "eV": {"ωB97M-V": 4.77, "PBE0-D3(BJ)": 4.61, "r²SCAN-D4": 4.53, "B2GP-PLYP-D3(BJ)": 4.72, "CCSD(T)": 4.75}, "agreement": "They agree on its sign, and span 0.24 eV (5% of ωB97M-V's).", "of_which_eV": {"zero-point": -0.38, "spin–orbit": 0.0}}, {"dissociative ionisation": "e⁻ + dmbd → CH3C(CH2)C(CH)CH3⁺ (rearranged) + H + 2 e⁻", "eV": {"ωB97M-V": 10.82, "PBE0-D3(BJ)": 10.65, "r²SCAN-D4": 10.75, "B2GP-PLYP-D3(BJ)": 10.86, "CCSD(T)": 11.08}, "agreement": "They agree on its sign, and span 0.43 eV (4% of ωB97M-V's).", "of_which_eV": {"zero-point": -0.33, "spin–orbit": 0.0}, "dissociation_energy_of_dmbd⁺_into_these_in_ωB97M-V_eV": 2.45}, {"dissociative ionisation": "e⁻ + dmbd → CH3C(CH2)C(CH)CH3 + H⁺ + 2 e⁻", "eV": {"ωB97M-V": 18.22, "PBE0-D3(BJ)": 18.24, "r²SCAN-D4": 18.13, "B2GP-PLYP-D3(BJ)": 18.3, "CCSD(T)": 18.35}, "agreement": "They agree on its sign, and span 0.22 eV (1% of ωB97M-V's).", "of_which_eV": {"zero-point": -0.38, "spin–orbit": 0.0}, "dissociation_energy_of_dmbd⁺_into_these_in_ωB97M-V_eV": 9.84}, {"dissociative attachment": "e⁻ + dmbd → CH3C(CH2)C(CH)CH3⁻ + H", "eV": {"ωB97M-V": 3.67, "PBE0-D3(BJ)": 3.7, "r²SCAN-D4": 3.66, "B2GP-PLYP-D3(BJ)": 3.71, "CCSD(T)": 3.69}, "agreement": "They agree on its sign, and span 0.05 eV (1% of ωB97M-V's).", "of_which_eV": {"zero-point": -0.42, "spin–orbit": 0.0}}, {"dissociative attachment": "e⁻ + dmbd → CH3C(CH2)C(CH)CH3 + H⁻", "eV": {"ωB97M-V": 4.0, "PBE0-D3(BJ)": 4.02, "r²SCAN-D4": 3.85, "B2GP-PLYP-D3(BJ)": 4.21, "CCSD(T)": 4.03}, "agreement": "They agree on its sign, and span 0.36 eV (9% of ωB97M-V's).", "of_which_eV": {"zero-point": -0.38, "spin–orbit": 0.0}}, {"ion pair": "e⁻ + dmbd → CH3C(CH2)C(CH)CH3⁺ (rearranged) + H⁻ + e⁻", "eV": {"ωB97M-V": 10.06, "PBE0-D3(BJ)": 10.06, "r²SCAN-D4": 10.07, "B2GP-PLYP-D3(BJ)": 10.35, "CCSD(T)": 10.36}, "agreement": "They agree on its sign, and span 0.30 eV (3% of ωB97M-V's).", "of_which_eV": {"zero-point": -0.33, "spin–orbit": 0.0}}]}], "notes": ["In ωB97M-V the lowest dissociative ionisation here is e⁻ + dmbd → CH3C(CH2)C(CH)CH3⁺ (rearranged) + H + 2 e⁻, at 10.82 eV. It's the lowest in the other methods too.", "Of the thresholds given, the lowest whose ion keeps its own bonds is e⁻ + dmbd → CH3C(CH2)CCH2⁺ + CH3 + 2 e⁻, at 11.03 eV.", "In ωB97M-V the lowest dissociative attachment here is e⁻ + dmbd → CH3C(CH2)CCH2⁻ + CH3, at 3.06 eV. It's the lowest in the other methods too."]}, "structures": [{"species": "dmbd", "spin": "singlet", "in_ωB97X-D3(BJ)": {"parts": [{"part": "CH2", "count": 1, "distances_Å": {"C–H": [1.092, 1.094]}, "Hirshfeld_charge_e": -0.02}, {"part": "C", "count": 1, "distances_Å": {"C–C": [1.342, 1.51]}, "Hirshfeld_charge_e": -0.01}, {"part": "CH3", "count": 2, "distances_Å": {"C–H": [1.099, 1.102, 1.102]}, "Hirshfeld_charge_e": 0.03}, {"part": "C", "count": 1, "distances_Å": {"C–C": [1.492, 1.51]}, "Hirshfeld_charge_e": -0.01}, {"part": "CH2", "count": 1, "distances_Å": {"C–C": 1.342, "C–H": [1.092, 1.094]}, "Hirshfeld_charge_e": -0.02}], "zero_point_energy_eV": 3.89, "atoms_Å": "C 0.000 0.000 0.000; C -0.760 0.702 -0.855; C -0.142 1.355 -2.068; C -2.228 0.863 -0.642; C -2.989 1.565 -1.497; C -2.847 0.210 0.571; H 1.076 -0.109 -0.167; H -0.409 -0.487 0.888; H 0.939 1.162 -2.107; H -0.296 2.447 -2.054; H -0.593 0.974 -2.998; H -2.580 2.051 -2.386; H -4.064 1.676 -1.329; H -2.395 0.591 1.501; H -3.928 0.403 0.610; H -2.693 -0.882 0.556"}}, {"species": "dmbd⁺", "spin": "doublet", "⟨S²⟩_in_ωB97M-V": 0.79, "starts_relaxed": {"by the learned potential": 54, "by DFT": 2}, "in_ωB97X-D3(BJ)": {"parts": [{"part": "CH2", "count": 1, "distances_Å": {"C–H": [1.092, 1.095]}, "Hirshfeld_charge_e": 0.28, "Hirshfeld_spin": 0.43}, {"part": "C", "count": 1, "distances_Å": {"C–C": [1.391, 1.498]}, "Hirshfeld_charge_e": 0.07, "Hirshfeld_spin": 0.05}, {"part": "CH3", "count": 2, "distances_Å": {"C–H": [1.097, 1.102, 1.102]}, "Hirshfeld_charge_e": 0.16, "Hirshfeld_spin": 0.02}, {"part": "C", "count": 1, "distances_Å": {"C–C": [1.445, 1.498]}, "Hirshfeld_charge_e": 0.07, "Hirshfeld_spin": 0.05}, {"part": "CH2", "count": 1, "distances_Å": {"C–C": 1.39, "C–H": [1.092, 1.095]}, "Hirshfeld_charge_e": 0.28, "Hirshfeld_spin": 0.43}], "zero_point_energy_eV": 3.836, "atoms_Å": "C 0.000 0.000 0.000; C -0.506 1.295 0.043; C 0.311 2.426 -0.502; C -1.809 1.574 0.603; C -2.609 0.559 1.116; C -2.302 2.989 0.631; H 0.990 -0.184 -0.428; H -0.537 -0.872 0.377; H 1.275 2.081 -0.895; H 0.498 3.178 0.282; H -0.236 2.941 -1.309; H -2.317 -0.493 1.129; H -3.593 0.798 1.532; H -2.341 3.403 -0.390; H -3.300 3.065 1.080; H -1.608 3.627 1.204"}}], "run_times": ["ωB97X-D3(BJ) relaxations of a neutral species, with its vibrations, and its single points in four functionals and with spin–orbit coupling, and its ions at that structure, its Hartree–Fock orbitals and its dipole in small fields, in PySCF, 3 runs (15 to 16 atoms): 294 to 554 s each on 8 vCPUs (AMD EPYC).", "CCSD(T) in a quadruple-zeta basis, in PySCF, 15 runs (15 to 16 atoms): 144 to 900 s each on 16 vCPUs (AMD EPYC, Intel Xeon).", "search over the ions' shapes, conformers and spins, with the learned potential OrbMol-v2, 6 runs (4 to 16 atoms): 24 to 161 s each on 4 vCPUs (AMD EPYC).", "ωB97X-D3(BJ) relaxations of a cation, with its vibrations, and its single points in four functionals and with spin–orbit coupling, in PySCF, 3 runs (15 to 16 atoms): 214 to 233 s each on 8 vCPUs (AMD EPYC, Intel Xeon).", "ωB97X-D3(BJ) relaxations of an anion, in PySCF (16 atoms): 77 s on 8 vCPUs (AMD EPYC).", "search over shapes, conformers and spins, with the learned potential OrbMol-v2, 4 runs (8 to 15 atoms): 21 to 46 s each on 4 vCPUs (AMD EPYC).", "ωB97X-D3(BJ) relaxations of a neutral species, with its vibrations, and its single points in four functionals and with spin–orbit coupling, and its ions at that structure, its Hartree–Fock orbitals and its dipole in small fields, in PySCF, 4 runs (1 to 12 atoms): 6 to 942 s each on 4 vCPUs (AMD EPYC).", "CCSD(T) in a quadruple-zeta basis, in PySCF, 6 runs (12 atoms): 73 to 591 s each on 8 vCPUs (AMD EPYC, Intel Xeon).", "ωB97X-D3(BJ) relaxations of a cation, with its vibrations, and its single points in four functionals and with spin–orbit coupling, in PySCF, 4 runs (1 to 12 atoms): 4 to 535 s each on 4 vCPUs (AMD EPYC).", "ωB97X-D3(BJ) relaxations of an anion, with its vibrations, and its single points in four functionals and with spin–orbit coupling, in PySCF, 4 runs (1 to 12 atoms): 4 to 629 s each on 4 vCPUs (AMD EPYC).", "CCSD(T) in a quadruple-zeta basis, in PySCF, 9 runs (1 to 8 atoms): 4 to 129 s each on 4 vCPUs (AMD EPYC).", "ωB97X-D3(BJ) relaxations of an anion, with its vibrations, and its single points in four functionals and with spin–orbit coupling, in PySCF, 2 runs (15 atoms): 341 to 395 s each on 8 vCPUs (AMD EPYC)."]}